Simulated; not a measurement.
{"formula": "Ca2Ir2B", "space_group": "Immm", "property": "pair of antisites", "of": {"defect": "two of B, Ca and Ir on each other's sites", "charge": 0}, "method": {"name": "r²SCAN supercell, relaxed in a fixed cell", "program": "dft", "known_error": "It wasn't checked against measurement; in our tests larger cells changed it by up to 0.52 eV, and may change it by more where the two atoms aren't neighbours or leave their sites."}, "notes": ["The values leave out spin–orbit coupling."], "values": {"energy_to_exchange_two_nearby_atoms_eV": null}, "structure": {"cell": {"a": 3.24, "b": 6.015, "c": 9.177}, "sites": [["Ca", "4i", 0, 0, 0.296], ["Ir", "4g", 0, 0.2273, 0], ["B", "2b", 0, 0.5, 0.5]], "relaxed_in": "r²SCAN", "starting_structure": "a calculated one from the Alexandria database"}, "ground_state": {"method": "r²SCAN", "program": "dft", "energy_above_hull_meV_per_atom": 90, "magnetic_order": "none"}, "notes_on_the_results": {"notes": ["Its energy isn't settled. One Ca lies 6.3 Å away, about as far as the supercell reaches, yet its bond to one Ca, which is 5.4 Å from the defect, goes from 3.24 to 3.52 Å. So the distortion may be that of the defect and its copies together, and a lone one's may differ. In a supercell of 60 atoms that repeats every 11.0 Å, the calculation gave 2.14 eV for the exchange of Ca–Ir (3.04 Å). A lone swap's energy in this crystal may be very different, so nothing here counts as a value. A learned potential (PET-OMat) gave DFT its first guess. B–Ir (2.12 Å) and B–Ca (3.16 Å) don't count, since on relaxing one of the two atoms goes back to its own site."]}, "run_times": {"this_property": ["The learned potential PET-OMat, relaxations of a supercell with an antisite pair, 2 runs (60 atoms): 55 s (3 defect positions) and 2.0 min (5 defect positions) on 16 vCPUs.", "r²SCAN relaxation in a fixed cell, 10 runs (60 atoms, 16 k-points): from 44 s (7 steps) to 3.2 min (spin-polarised, 6 steps) on 16 vCPUs, summing to 14 min.", "r²SCAN single point, 16 runs: from 27 s (5 atoms, 2,268 k-points) to 7.0 min (60 atoms, 189 k-points) on 16 vCPUs, summing to 33 min.", "r²SCAN single point (5 atoms, 192 k-points): 7 s on 4 vCPUs (Intel Xeon).", "Together these used 13 vCPU-hours.", "Its runs, timed or not, include those on the perfect crystal."]}}